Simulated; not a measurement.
{"formula": "Cs4RbF5", "space_group": "I4/m", "property": "spin–orbit splittings at the band edges", "method": {"name": "r²SCAN with spin–orbit coupling", "program": "dft", "known_error": "In our tests on 11 semiconductors with no atom heavier than tellurium, r²SCAN's split-off energies were typically 5% under the measured ones (in Carrier and Wei, arXiv:cond-mat/0403409), while its gaps are usually too narrow, and its spin splittings have had only one test against measurement (Sakano et al., arXiv:1205.3005)."}, "notes": ["The bands, and so the gap, were made self-consistent with spin–orbit coupling, with no atom moved.", "The crystal has an inversion, which with time reversal keeps every level twofold, so no band's spins are split.", "Coordinates of k are in the reciprocal axes of the conventional cell.", "The remaining notes are on the crystal's structure and ground state.", "The gap of a halide in r²SCAN is typically 25 to 35% too narrow, by our tests."], "values": {"r²SCAN_gap_without_the_coupling_eV": 6.12, "r²SCAN_gap_with_the_coupling_eV": 6.11, "valence_top_at": "zone-boundary point k = (1, 0, 0)", "conduction_bottom_at": "Γ", "valence_spin_splitting_meV": 0, "valence_spin_splitting_coefficient_α_eV_Å": 0, "conduction_spin_splitting_meV": 0, "conduction_spin_splitting_coefficient_α_eV_Å": 0}, "structure": {"cell": {"a": 9.39, "c": 5.946}, "sites": [["Cs", "8h", 0.2011, 0.4017, 0], ["Rb", "2a", 0, 0, 0], ["F", "2b", 0, 0, 0.5], ["F", "8h", 0.0958, 0.7124, 0]], "relaxed_in": "r²SCAN", "starting_structure": "a calculated one from the Alexandria database"}, "ground_state": {"method": "r²SCAN", "program": "dft", "energy_above_hull_meV_per_atom": 5, "magnetic_order": "none"}, "notes_on_the_results": {"notes": ["Without the coupling, neither edge is a threefold level that lies clear of the other bands, so no split-off energy is given."]}, "run_times": {"this_property": ["r²SCAN+SOC single point with band energies (10 atoms, 32 k-points, with a search for the band edges over many further k-points): 6 s on 16 vCPUs (AMD EPYC)."]}}